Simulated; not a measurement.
{"reaction": "[Mg(OiPr)2]2 → 2 Mg(OiPr)2", "what": "Splitting the dimer of diisopropoxomagnesium, in the gas", "ligands": {"OiPr": "isopropoxo"}, "about": "Each species is calculated as one uncharged molecule in vacuum, in its lowest form found, whatever its form in a real solid, liquid or vapour. Molecules are chosen to fill series, and some have never been made.", "series": ["Splitting the dimer of M(OiPr)2, in the gas", "Splitting the dimer of MgZ2, in the gas"], "method": {"program": "The DFT code, in Gaussian basis sets, with all electrons and scalar relativity (X2C).", "structures": "Shapes, conformers and spins were searched with the learned potential OrbMol-v2. The lowest few of each spin were then relaxed in PBE0-D3(BJ), which also gave the harmonic vibrations. That used x2c-TZVPPall on C and H, and the energies' basis on other atoms.", "energies": "Single points on those structures, each with a search for lower electronic states, in x2c-TZVPPall (quadruple zeta from K on) with added diffuse functions, and with no counterpoise correction. Open shells are unrestricted, and so is a singlet where that lowers it. Each species has the spin that is lowest in ωB97M-V, which is the main method. ωB97M(2) is a double hybrid.", "thermal_terms": "An ideal gas at 1 bar, of rigid rotors with PBE0-D3(BJ)'s unscaled harmonic vibrations. The entropy of modes under about 100 cm⁻¹ is damped by Grimme's formula. Only one conformer counts, so entropies and free energies of floppy molecules are rough. All the methods share these terms, and the spin–orbit shift.", "charges_and_bond_orders": "Intrinsic charges and spin populations come from the DFT code's own form of intrinsic atomic orbitals, and bond orders are Wiberg–Mayer indices in similar orbitals.", "spin_orbit_coupling": "Only degenerate radicals' first-order lowering is counted, from their PBE0 orbitals, or for a free atom from the DFT code's built-in PBE atom."}, "check_against_measurements": "This reaction counts as unchecked, as the check had too few cases like it. On 20 measured enthalpies of splitting dimers (halides of Li, Na, K, Al, Ga, In, Sn and Fe, and Al2Me6), ωB97M-V is off by a mean of 5 kJ/mol (3.1%), and passes the marks that were set beforehand.", "check_of_the_search": "Of 139 random reactions that were searched again, with 2.5 times the effort and other random starts, 0 of 263 species and 2 of 32 saddles came out over 4 kJ/mol lower. The largest fall in a barrier was 41 kJ/mol (13%). The reaction enthalpies moved by a mean of 0.1 kJ/mol (0.04%). That leaves out 1 whose repeat hadn't ended.", "products_less_reactants": {"enthalpy_at_298_K_kJ_per_mol": {"ωB97M-V": 292.6, "PBE0-D3(BJ)": 296.4, "r²SCAN-D4": 296.5, "ωB97M(2)": 292.5}, "agreement": "The 4 values agree on its sign. They span 4 kJ/mol, or 1% of ωB97M-V's.", "its_parts_kJ_per_mol": {"ωB97M-V electronic energy": 298.9, "spin–orbit shift": 0.0, "PBE0-D3(BJ) zero-point energy": -7.2, "heating to 298 K": 0.9}, "PBE0-D3(BJ)_entropy_at_298_K_J_per_mol_K": 220, "ωB97M-V_Gibbs_energy_at_1_bar_kJ_per_mol": {"298 K": 227, "500 K": 181, "700 K": 135}, "D3(BJ)_dispersion's_part_of_PBE0's_value_kJ_per_mol": 29.6}, "ceilings_on_the_rate": {"method": "A rough ceiling, as no path was searched: the equilibrium constant, times the rate at which the two products would rejoin if every collision of hard spheres 5 Å across did so, and at most kT/h. A barrier to rejoining, a change of spin or the need to line up makes the real rate lower, perhaps by powers of ten. It's the forward rate alone, in the high-pressure limit, so a small molecule at a reactor's pressure can be far slower, and a surface far faster. The rates aren't checked against measurements, and an error of 10 kJ/mol changes one 8-fold at 300 °C. The methods share their entropies, whose error can be tenfold too, and isn't in the spread.", "200 °C": {"log10_of_the_rate_per_s": {"ωB97M-V": -11.3, "PBE0-D3(BJ)": -11.7, "r²SCAN-D4": -11.7, "ωB97M(2)": -11.3}, "spread_across_methods_in_powers_of_ten": 0.4, "in_ωB97M-V": {"set_by": "the products' parting", "ΔH_kJ_per_mol": 290, "log10_of_the_prefactor_of_exp(−ΔH/RT)_per_s": 20.8}}, "300 °C": {"log10_of_the_rate_per_s": {"ωB97M-V": -5.6, "PBE0-D3(BJ)": -6.0, "r²SCAN-D4": -6.0, "ωB97M(2)": -5.6}, "spread_across_methods_in_powers_of_ten": 0.4, "in_ωB97M-V": {"set_by": "the products' parting", "ΔH_kJ_per_mol": 289, "log10_of_the_prefactor_of_exp(−ΔH/RT)_per_s": 20.7}}, "400 °C": {"log10_of_the_rate_per_s": {"ωB97M-V": -1.7, "PBE0-D3(BJ)": -2.0, "r²SCAN-D4": -2.0, "ωB97M(2)": -1.7}, "spread_across_methods_in_powers_of_ten": 0.3, "in_ωB97M-V": {"set_by": "the products' parting", "ΔH_kJ_per_mol": 287, "log10_of_the_prefactor_of_exp(−ΔH/RT)_per_s": 20.6}}}, "species": [{"species": "[Mg(OiPr)2]2", "name": "diisopropoxomagnesium dimer", "formula": "C12H28Mg2O4", "spin": "singlet", "starts_relaxed": {"by the learned potential": 88, "by DFT, until clearly higher": 2}, "in_PBE0-D3(BJ)": {"bonds_to_the_centre": [{"ligand": "OiPr", "count": 2, "binds": "bridging", "distances_Å": {"Mg–O": [1.933, 1.933]}, "sum_of_those_bonds'_orders": 0.37, "ligand's_intrinsic_charge_e": -0.82}, {"ligand": "OiPr", "count": 2, "distances_Å": {"Mg–O": 1.778}, "bond_order": 0.3, "relaxed_force_constant_N_per_m": 302, "ligand's_intrinsic_charge_e": -0.86}], "angles_degrees": {"O–Mg–O": [84, 137, 138]}, "distance_between_the_centres_Å": 2.864, "bond_order_between_the_centres": 0.0, "centre's_charge_e": {"intrinsic": 1.69, "Bader": 1.75}, "dipole_moment_D": 0.29, "highest_filled_level_eV": -6.68, "orbital_gap_eV": 5.95, "zero_point_energy_kJ_per_mol": 1032.5, "entropy_at_298_K_J_per_mol_K": 732, "strongest_harmonic_infrared_bands_[cm⁻¹,km/mol]": [[678, 274], [1018, 213], [1171, 212], [1269, 733], [3117, 229]], "atoms_Å": "Mg 0.000 0.000 0.000; C 2.584 0.946 3.246; C 1.408 1.340 2.374; C 0.086 1.164 3.094; O 1.414 0.581 1.183; H 2.491 -0.099 3.556; H 2.631 1.562 4.146; H 3.528 1.060 2.708; H 1.518 2.400 2.107; H -0.752 1.438 2.449; H -0.041 0.121 3.399; H 0.040 1.787 3.989; C -3.681 -1.157 -0.259; C -3.125 0.256 -0.152; C -3.620 0.940 1.115; O -1.750 0.246 -0.200; H -3.342 -1.754 0.592; H -3.326 -1.635 -1.174; H -4.774 -1.162 -0.269; H -3.515 0.830 -1.011; H -3.219 1.953 1.178; H -4.711 0.999 1.142; H -3.284 0.383 1.994; Mg 2.842 -0.287 0.209; C 0.080 -2.391 -2.253; C 1.423 -1.700 -2.115; C 2.565 -2.694 -2.044; O 1.426 -0.876 -0.967; H -0.090 -3.059 -1.404; H 0.037 -2.987 -3.167; H -0.734 -1.664 -2.285; H 1.575 -1.062 -2.997; H 3.524 -2.183 -1.929; H 2.429 -3.364 -1.191; H 2.614 -3.302 -2.948; C 6.216 -1.150 1.896; C 5.945 -0.692 0.470; C 6.384 -1.750 -0.532; O 4.616 -0.375 0.301; H 5.647 -2.060 2.108; H 5.905 -0.381 2.607; H 7.276 -1.362 2.059; H 6.559 0.208 0.290; H 6.191 -1.408 -1.551; H 7.449 -1.976 -0.441; H 5.821 -2.674 -0.369"}}, {"species": "Mg(OiPr)2", "name": "diisopropoxomagnesium", "formula": "C6H14MgO2", "spin": "singlet", "starts_relaxed": {"by the learned potential": 32, "by DFT, until clearly higher": 2}, "in_PBE0-D3(BJ)": {"bonds_to_the_centre": [{"ligand": "OiPr", "count": 2, "distances_Å": {"Mg–O": 1.76}, "bond_order": 0.31, "relaxed_force_constant_N_per_m": 341, "ligand's_intrinsic_charge_e": -0.88}], "angles_degrees": {"O–Mg–O": [179]}, "centre's_charge_e": {"intrinsic": 1.75, "Bader": 1.77}, "dipole_moment_D": 0.0, "highest_filled_level_eV": -7.07, "orbital_gap_eV": 6.02, "zero_point_energy_kJ_per_mol": 512.7, "entropy_at_298_K_J_per_mol_K": 476, "strongest_harmonic_infrared_bands_[cm⁻¹,km/mol]": [[143, 134], [1274, 848], [2951, 130], [3114, 149], [3123, 135]], "atoms_Å": "Mg 0.000 0.000 0.000; C -2.841 2.640 -0.262; C -2.645 1.335 -1.018; C -3.796 0.375 -0.763; O -1.439 0.751 -0.680; H -2.009 3.319 -0.456; H -3.768 3.137 -0.556; H -2.881 2.446 0.814; H -2.637 1.571 -2.095; H -4.752 0.806 -1.072; H -3.643 -0.554 -1.315; H -3.855 0.137 0.302; C 3.706 -1.176 0.024; C 2.595 -1.419 1.034; C 2.303 -2.903 1.182; O 1.451 -0.730 0.676; H 3.906 -0.107 -0.070; H 3.409 -1.557 -0.957; H 4.632 -1.675 0.320; H 2.944 -1.047 2.011; H 3.187 -3.454 1.513; H 1.506 -3.062 1.911; H 1.979 -3.318 0.223"}}], "notes_on_the_results": {"remarks": ["The dimer is bridged by 2 OiPr."]}, "run_times": ["search over shapes, conformers and spins, with the learned potential OrbMol-v2, 2 runs (23 to 46 atoms): 78 to 920 s each on 4 vCPUs (AMD EPYC).", "PBE0-D3(BJ) relaxations and vibrations, in the DFT code (46 atoms): 831 s on 16 vCPUs (AMD EPYC).", "single points in four functionals, with PBE0's charges and bond orders, in the DFT code (46 atoms): 431 s on 16 vCPUs (AMD EPYC).", "PBE0-D3(BJ) relaxations and vibrations, in the DFT code (23 atoms): 197 s on 8 vCPUs (AMD EPYC).", "single points in four functionals, with PBE0's charges and bond orders, in the DFT code (23 atoms): 114 s on 8 vCPUs (AMD EPYC)."]}